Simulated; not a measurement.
{"formula": "BaMoO4", "space_group": "I4_1/a", "property": "how the gap and the moments change with volume and pressure", "method": {"name": "a calculation under pressure, starting from the crystal as relaxed in r²SCAN+rVV10", "program": "our DFT code", "run_in": "r²SCAN+rVV10", "as_run": ["Our DFT code calculated the response to pressure, in r²SCAN+rVV10."], "in_general": "The crystal is held at 2% less and more volume, or 1% if its gap is narrow, with its shape and atoms relaxed, in the ground state's own method and magnetic order. The gap is that method's own, and not a hybrid's. No slope counts where the two sides differ widely, as when another band edge or spin state takes over. Our DFT code or VASP gives each cell's forces, stress, moments and levels. Our DFT code relaxes the atoms, and our own scripts do so for VASP, whose stress they correct for its cutoff. They also choose the cells and take differences."}, "structure": {"origin_choice": 2, "cell": {"a": 5.586, "c": 12.656}, "sites": [["Ba", "4a", 0, 0.25, 0.125], ["Mo", "4b", 0, 0.25, 0.625], ["O", "16f", 0.1234, 0.0178, 0.7032]], "relaxed_in": "r²SCAN+rVV10", "starting_structure": "a measured one from the Crystallography Open Database"}, "values": {"gap's_slope_with_the_logarithm_of_the_volume_in_eV": -0.08, "gap's_slope_with_pressure_in_meV_per_GPa": 1.2, "least_direct_gap's_slope_with_the_logarithm_of_the_volume_in_eV": -0.08, "growth_of_the_moments_for_1%_more_volume_in_%": null, "bulk_modulus_under_hydrostatic_pressure_in_GPa": 67}, "notes_on_the_results": {"notes": ["Our DFT code calculated the response to pressure, in r²SCAN+rVV10.", "Under pressure: with 2% less and more volume (steps of 0.02 in ln V), and the shape and atoms relaxed, the pressure changes by +1.40 and −1.29 GPa, which is a bulk modulus of 67.2 GPa. Each 1% of volume changes a by 0.27% and c by 0.46%.", "The r²SCAN+rVV10 gap changes by +2 meV when squeezed and by −1 meV when stretched, so dE/d ln V is −0.08 eV and dE/dP is 1.2 meV per GPa.", "The gap stays direct, so the least direct gap has the same slope."]}, "run_times": {"this_calculation": ["Our DFT code, r²SCAN+rVV10 relaxation in a fixed cell, 7 runs (12 atoms, 200 k-points): from 9 s (2 steps) to 56 s (4 steps) on 16 vCPUs (Intel Xeon), summing to 4.0 min.", "Our DFT code, r²SCAN+rVV10 single point with band energies, 3 runs (12 atoms, 4×4×4 k-mesh): from 20 s (bands at 24 k-points) to 22 s (bands at 44 k-points) on 4 vCPUs (Intel Xeon), summing to 62 s.", "Together these used 68 vCPU-minutes."]}}